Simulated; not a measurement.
{"series": "Sb on C's site in different crystals, at a charge of 0, as a scatterer of heat", "what_changes": "the host, in order of its own conductivity", "about": "These values are gathered from the members' own records, and the series may have further members that aren't given here. A pair of members is compared in the methods that have both. The methods disagree on it if two put it in opposite orders, each by more than any stated margin, and it's otherwise too close to tell if one is within that margin. Signs are counted likewise. A percentage is null where the mean size is within the margin. Agreement between methods doesn't show that they're right.", "quantities": [{"quantity": "the thermal resistivity that 1e20 defects per cm³ add at 300 K, in m K/kW", "methods_and_checks": ["Each value is from VASP's force constants in that method, our T-matrix for one defect, and phono3py's Boltzmann equation, with our own sum over the three lowest branches. HSE06 and PBEsol take part of their force constants from r²SCAN, so the three aren't independent. Scattering by free carriers is left out, and for dopants that give them the measured added resistivity is typically four times r²SCAN's. For other impurities r²SCAN's is typically off by a factor of 1.6, either way. Both missed our pass mark of 1.5. Defects nearly always lower the conductivity, so the tally of signs says little here."], "members": [{"member": "4H-SiC", "note": "It's at 2b (0.3333, 0.6667, 0.4381).", "r²SCAN": 5.0, "HSE06": 4.98, "PBEsol": 5.73}, {"member": "diamond", "note": "It's rough in r²SCAN, for a reason that its own record gives.", "r²SCAN": 2.14}]}, {"quantity": "the fall in the conductivity, as a mean over directions, at 300 K with 1e20 defects per cm³, in per cent", "methods_and_checks": ["Each value is from VASP's force constants in that method, our T-matrix for one defect, and phono3py's Boltzmann equation, with our own sum over the three lowest branches. HSE06 and PBEsol take part of their force constants from r²SCAN, so the three aren't independent. Scattering by free carriers is left out, and for dopants that give them the measured added resistivity is typically four times r²SCAN's. For other impurities r²SCAN's is typically off by a factor of 1.6, either way. Both missed our pass mark of 1.5. Defects nearly always lower the conductivity, so the tally of signs says little here."], "members": [{"member": "4H-SiC", "note": "It's at 2b (0.3333, 0.6667, 0.4381).", "r²SCAN": 67.3, "HSE06": 69.3, "PBEsol": 70.4}, {"member": "diamond", "note": "It's rough in r²SCAN, for a reason that its own record gives.", "r²SCAN": 82.8}]}, {"quantity": "the guest's mean stiffness against being moved alone, as a change in per cent from that of the atom that it replaces", "methods_and_checks": ["Each value is from VASP's force constants in that method, our T-matrix for one defect, and phono3py's Boltzmann equation, with our own sum over the three lowest branches. HSE06 and PBEsol take part of their force constants from r²SCAN, so the three aren't independent. Scattering by free carriers is left out, and for dopants that give them the measured added resistivity is typically four times r²SCAN's. For other impurities r²SCAN's is typically off by a factor of 1.6, either way. Both missed our pass mark of 1.5."], "members": [{"member": "4H-SiC", "note": "It's at 2b (0.3333, 0.6667, 0.4381).", "r²SCAN": 8.0, "HSE06": 6.0, "PBEsol": 5.0}, {"member": "diamond", "note": "It's rough in r²SCAN, for a reason that its own record gives.", "r²SCAN": 22.0}]}]}